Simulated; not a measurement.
{"formula": "Ba7Ca2Mn3V2O20", "space_group": "R-3m", "property": "effective masses", "method": {"name": "r²SCAN+U without spin–orbit coupling or phonons, as the bare bands' conductivity masses, averaged over each edge's carriers at 300 K", "program": "The DFT code and BoltzTraP2 26.3.1"}, "notes": ["A carrier's mass is the harmonic mean over directions.", "The distance to the next band is the least at one k-point, among the states within 0.1 eV of the edge.", "The moments are held in their order, which a real crystal may have lost at 300 K. Another order, even of nearly the same energy, can halve or double a heavy mass.", "Values are capped at 50 mₑ. A heavier mass is only rough, and the interpolation's noise can make it far too light.", "These masses can depend strongly on the U, and with the same U two codes differed by a quarter in one of our tests. Real carriers in such a crystal may hop as small polarons, which are left out.", "The remaining notes are on the crystal's structure and ground state.", "In our tests on oxides, the gap in r²SCAN with a U missed measured ones by 0.5 eV on average, and was about as often too wide as too narrow.", "r²SCAN+U can choose the wrong magnetic order, or give one to a crystal that really has none."], "caution": "Some of these results are doubtful; see the notes after them.", "values": {"electron_mass_mₑ": 8.5, "electron_masses_by_direction_mₑ": {"in the ab plane": 5.7, "along c": "over 50"}, "electron_density_of_states_mass_mₑ": 9.0, "effective_density_of_conduction_states_at_300_K_per_cm3": 6.8e+20, "distance_to_the_next_conduction_band_of_its_spin_eV": 0.0, "hole_mass_mₑ": 2.9, "hole_masses_by_direction_mₑ": {"in the ab plane": 1.9, "along c": "over 50"}, "hole_density_of_states_mass_mₑ": 2.7, "effective_density_of_valence_states_at_300_K_per_cm3": 1.1e+20, "distance_to_the_next_valence_band_of_its_spin_eV": 0.13}, "structure": {"cell": {"a": 5.839, "c": 51.516}, "sites": [["Ba", "3a", 0, 0, 0], ["Ba", "6c", 0, 0, 0.1456], ["Ba", "6c", 0, 0, 0.2264], ["Ba", "6c", 0, 0, 0.3885], ["Ca", "6c", 0, 0, 0.0746], ["Mn", "3b", 0, 0, 0.5], ["Mn", "6c", 0, 0, 0.451], ["V", "6c", 0, 0, 0.3029], ["O", "6c", 0, 0, 0.3355], ["O", "18h", 0.1462, 0.8538, 0.4768], ["O", "18h", 0.1527, 0.8473, 0.5689], ["O", "18h", 0.1594, 0.8406, 0.7088]], "relaxed_in": "r²SCAN+U (U = 1.7 eV on Mn and 1 eV on V)", "starting_structure": "a calculated one from the Materials Project"}, "ground_state": {"method": "r²SCAN+U", "program": "dft", "energy_above_hull_meV_per_atom": 0, "magnetic_order": "antiferromagnetic"}, "notes_on_the_results": {"notes": ["Electrons: 5.65 mₑ in the ab plane and 1800 along c, with a harmonic mean of 8.47. Their density-of-states mass, with all bands and valleys, is 9.02 mₑ. At the edge's own wavevector, the next band of its spin lies 0.01 eV higher. Among the states within 0.1 eV of the edge, that vertical distance falls to zero.", "Holes: 1.92 mₑ in the ab plane and over 13000 along c, with a harmonic mean of 2.88. Their density-of-states mass, with all bands and valleys, is 2.74 mₑ. At the edge's own wavevector, the next band of its spin lies 0.20 eV lower. Among the states within 0.1 eV of the edge, that vertical distance falls to about 0.13 eV.", "The magnetic cell is twice as large as the crystal's primitive cell. That folds the bands, so the next band can be the same one, brought from another wavevector."], "on_the_method": {"known_error": "We have no test on magnets or on bands as narrow as its electrons', whose masses depend strongly on the functional and the U, and whose real carriers often hop as small polarons."}}, "run_times": {"this_property": ["r²SCAN+U single point with band energies, 7 runs (68 atoms, 50 k-points, spin-polarised): from 86 s (bands at 21 k-points) to 6.6 min (bands at 160 k-points) on 16 vCPUs (AMD EPYC), summing to 34 min.", "BoltzTraP2, band interpolation and Boltzmann transport (68 atoms, 46 bands, 236 irreducible k-points): 6 s on 4 vCPUs (AMD EPYC).", "Together these used 9.0 vCPU-hours."]}}